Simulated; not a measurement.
{"formula": "Cu8Au4In", "space_group": "Pmm2", "property": "relaxed structure and formation energy", "method": {"name": "r²SCAN", "program": "our DFT code", "known_error": "On alloys and other crystals with few anions or none in our tests, it missed measured formation enthalpies by 0.05 eV per atom and volumes by 1.5% on average. Its competing phases and elements may have used any of our builds. Put on one zero, their energies agreed within 0.13 meV per atom in nine of ten, but about one magnetic run in fifty ended in another state."}, "notes": ["A learned potential took the relaxation's first steps, and DFT finished it. No distortion of lower symmetry was looked for, except any that an order of spins or orbitals brings, so the crystal may be unstable against one.", "The values with spin–orbit coupling rest on a further run, with no atom moved. All the others leave it out. In our tests on six compounds, our DFT code and VASP differed by 0.01 eV per atom on average in the coupling's effect on the formation energy.", "The hull is built from a list of measured and predicted phases of these elements, in the same method. Most of those were relaxed by a learned potential and then loosely by DFT, which in a few left the potential's cell as it was.", "In our tests the cohesive energies of 22 transition metals missed by 0.4 eV per atom on average, and a compound carries its elements' errors in proportion.", "The states at the Fermi level are averaged over about 0.1 eV.", "A label such as Cu1 counts that element's sites, in the structure's order.", "The formation energy is relative to fcc Cu, fcc Au and tetragonal In.", "Our list of phases has no other structure of this formula, so none was compared."], "structure": {"cell": {"a": 2.809, "b": 4.274, "c": 15.965}, "sites": [["Cu", "1a", 0, 0, 0], ["Cu", "1a", 0, 0, 0.2814], ["Cu", "1b", 0, 0.5, 0.0936], ["Cu", "1b", 0, 0.5, 0.6645], ["Cu", "1c", 0.5, 0, 0.4168], ["Cu", "1c", 0.5, 0, 0.6965], ["Cu", "1d", 0.5, 0.5, 0.2366], ["Cu", "1d", 0.5, 0.5, 0.5253], ["Au", "1a", 0, 0, 0.559], ["Au", "1b", 0, 0.5, 0.3796], ["Au", "1c", 0.5, 0, 0.1405], ["Au", "1d", 0.5, 0.5, 0.9428], ["In", "1a", 0, 0, 0.8346]], "relaxed_in": "r²SCAN", "before_relaxation": {"source": "a calculated one from the Alexandria database", "space_group": "Pmm2", "cell": {"a": 2.83, "b": 4.335, "c": 16.236}, "sites": [["Cu", "1a", 0, 0, 0], ["Cu", "1a", 0, 0, 0.2815], ["Cu", "1b", 0, 0.5, 0.0928], ["Cu", "1b", 0, 0.5, 0.6661], ["Cu", "1c", 0.5, 0, 0.4178], ["Cu", "1c", 0.5, 0, 0.6975], ["Cu", "1d", 0.5, 0.5, 0.2363], ["Cu", "1d", 0.5, 0.5, 0.5253], ["Au", "1a", 0, 0, 0.56], ["Au", "1b", 0, 0.5, 0.3795], ["Au", "1c", 0.5, 0, 0.1403], ["Au", "1d", 0.5, 0.5, 0.9425], ["In", "1a", 0, 0, 0.8353]]}}, "values": {"formation_energy_eV_per_atom": 0.014, "energy_above_hull_meV_per_atom": 93, "cohesive_energy_eV_per_atom": 3.62, "band_gap_eV": 0.0, "states_at_fermi_level_per_eV_per_atom": 0.32, "unenhanced_sommerfeld_coefficient_mJ_per_K2_per_mol_of_atoms": 0.74, "density_g_per_cm3": 12.23, "volume_Å3_per_atom": 14.74, "magnetic_order": "none", "formation_energy_with_spin_orbit_eV_per_atom": 0.002, "band_gap_with_spin_orbit_eV": 0.0, "states_at_fermi_level_with_spin_orbit_per_eV_per_atom": 0.31, "dimensions_of_bonding": 3, "is_polar": true, "nearest_neighbours_Å": {"Cu–Cu": 2.58, "Cu–Au": 2.61, "Cu–In": 2.61}, "neighbours": {"Cu1": "4 Cu (2 at 2.61 and 2 at 2.81 Å), 1 In at 2.64 Å and 6 Au (2 at 2.65 and 4 at 2.72 Å)", "Cu2": "8 Cu (2 at 2.58, 4 at 2.66 and 2 at 2.81 Å) and 4 Au at 2.65 Å [anticuboctahedron]", "Cu3 and Cu5": "6 Cu at 2.58 to 2.81 Å and 6 Au at 2.63 to 2.79 Å [anticuboctahedron]", "Cu4": "8 Cu (4 at 2.61, 2 at 2.63 and 2 at 2.81 Å) and 2 Au at 2.72 Å", "Cu6": "2 Au at 2.61 Å, 6 Cu (4 at 2.61 and 2 at 2.81 Å) and 2 In at 2.61 Å", "Cu7": "4 Au (2 at 2.63 and 2 at 2.68 Å) and 8 Cu (4 at 2.66, 2 at 2.68 and 2 at 2.81 Å) [anticuboctahedron]", "Cu8": "6 Au (4 at 2.61 and 2 at 2.72 Å) and 6 Cu (2 at 2.63, 2 at 2.75 and 2 at 2.81 Å) [anticuboctahedron]", "Au1, Au2 and Au3": "10 Cu at 2.61 to 2.72 Å and 2 Au at 2.81 Å [anticuboctahedron]", "Au4": "6 Cu (4 at 2.72 and 2 at 2.79 Å), 2 Au at 2.81 Å and 4 In at 3.09 Å", "In": "3 Cu (2 at 2.61 and 1 at 2.64 Å), 2 In at 2.81 Å and 4 Au at 3.09 Å"}, "lowest_mixture_of_other_formulas": [{"formula": "Cu3Au", "space_group": "Pm-3m", "share_of_atoms": 0.769, "formation_energy_eV_per_atom": -0.041, "structure_is_from": "the Materials Project"}, {"formula": "AuIn", "space_group": "Cmcm", "share_of_atoms": 0.154, "formation_energy_eV_per_atom": -0.28, "structure_is_from": "our own calculations"}, {"formula": "CuAu", "space_group": "P4/mmm", "share_of_atoms": 0.077, "formation_energy_eV_per_atom": -0.055, "structure_is_from": "the Materials Project"}], "energy_above_that_mixture_meV_per_atom": 93}, "notes_on_the_results": {"notes": ["No lower state came from starting with parallel spins."]}, "run_times": {"relaxation_and_ground_state": ["The learned potential PET-MAD, first guess at the structure, which DFT may not use (13 atoms): 16 s on 4 vCPUs (Intel Xeon).", "Our DFT code, r²SCAN single point, 4 runs (13 atoms): from 29 s (176 k-points, light settings) to 71 s (48 k-points, spin-polarised) on 4 vCPUs (Intel Xeon), summing to 3.8 min.", "Our DFT code, r²SCAN single point (13 atoms, 432 k-points): 25 s on 16 vCPUs (Intel Xeon).", "Our DFT code, r²SCAN relaxation, 2 runs (13 atoms): 43 s (432 k-points, 4 steps) and 48 s (220 k-points, 8 steps) on 16 vCPUs (Intel Xeon).", "Our DFT code, r²SCAN single point with band energies (13 atoms, 240 k-points, bands at 228 k-points): 65 s on 16 vCPUs (Intel Xeon).", "Our DFT code, r²SCAN single point with density of states (13 atoms, 100 k-points, 800-point k-mesh for the density of states): 47 s on 16 vCPUs (Intel Xeon).", "Our DFT code, r²SCAN+SOC single point with density of states (13 atoms, 100 k-points, 800-point k-mesh for the density of states): 3.7 min on 16 vCPUs (Intel Xeon).", "Together these used 2.3 vCPU-hours."]}}